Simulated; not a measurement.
{"material": "amorphous Si₀.₆Zn₀.₄O₁.₆ on GaN", "family": "amorphous insulators on GaN and silicon carbide", "design": {"channel": "GaN", "host": "Si", "guest": "Zn", "share": 0.4, "nitrogen": 0}, "what": "one periodic stack of amorphous Si₀.₆Zn₀.₄O₁.₆ and GaN(0001), with two interfaces", "formula": "Ga120Zn20H18N120O89Si30", "method": "Quenched from the melt with the learned potential PET-MAD, and partly relaxed in r²SCAN with the channel's inner planes held. The barriers use this stack's line-up, HSE06 edges for the channel, and dielectric-dependent PBE0 edges for the vibrating glass. The channel is two mirrored halves, whose backs are capped with hydrogen and face each other across a gap.", "check_against_measurements": {"summary": "Barriers for holes were compared with 18 photoemission values from three groups, mostly of simple oxides on GaN. A change of insulator within one group's values was 0.63 eV off, against 1.03 eV for predicting no change, but among the metal oxides alone it was hardly better than predicting no change. Barriers for electrons failed the same check (1.6 eV off, no better than no change), and oxynitrides, the interface's own dipole and the other properties are unchecked.", "properties": {"barrier for holes": {"bar": "missed, with an error in a change of 0.63 eV, where 0.5 was allowed and predicting no change gives 1.03", "least_change_taken_as_resolved": "0.65 eV"}}, "failed": {"barrier for electrons": "an error in a change of 1.63 eV, against a bar of 0.50 and 1.60 for predicting no change"}}, "known_limit": "Against 12 measured cases on GaN and SiC, ten of this method's conduction edges were within about 0.8 eV, as often high as low. MgO's was about 3 eV too low, and that of an oxide of Al and Ti 1.5 eV too high. So a change in the barrier for electrons between insulators was no better than predicting none.", "caveats": ["By our own rule, a cell is partly crystallised if its cations' strongest Bragg peak is over half a perfect crystal's. Glassy ones have 0.15 to 0.4 of it, and some lie between.", "The hybrid's gaps of these glasses can miss those of real films by about 2 eV either way. Silica's is 9.9 eV against a measured 8.9 (Afanas'ev and Stesmans, 2000), and MgO's barriers on GaN are 2.3 eV for holes and 0.1 for electrons, against a measured 1.2 and 2.8 (Supardan and colleagues, 2019)."], "against_photoemission": "This very pair wasn't compared. In the check's SiO₂ on GaN, the barrier for holes is within 0.1 eV of the median of 2 series of measurements (whose values span 1.2 eV). This design may miss by another amount.", "quench_ps": 13.8, "partly_crystallised": false, "strongest_bragg_peak_of_the_cations": 0.201, "barriers_ev": {"electrons": 2.332, "holes": 1.532}, "r2scan_gap_at_one_k_point_ev": 1.674, "largest_force_left_ev_angstrom": 0.023, "structure_from_learned_potential": {"lattice_angstrom": [[9.567, 5.524, 0.0], [-9.567, 5.524, 0.0], [0.0, 0.0, 48.238]], "sites_fractional": [["Ga", 0.0032, 0.5002, 0.5803], ["Ga", 0.1656, 0.8342, 0.583], ["Ga", 0.0046, 0.0039, 0.5822], ["Ga", 0.1661, 0.3331, 0.5802], ["Ga", 0.3349, 0.6673, 0.5814], ["Ga", 0.3326, 0.1669, 0.583], ["Ga", 0.4939, 0.5078, 0.5818], ["Ga", 0.6726, 0.8311, 0.5826], ["Ga", 0.5031, 0.9998, 0.5804], ["Ga", 0.6709, 0.3344, 0.5817], ["Ga", 0.8291, 0.6629, 0.5828], ["Ga", 0.8335, 0.1671, 0.5783], ["N", 0.1658, 0.6686, 0.5682], ["N", 0.3347, 0.0013, 0.569], ["N", 0.1692, 0.1667, 0.5672], ["N", 0.3276, 0.5003, 0.5666], ["N", 0.5058, 0.8316, 0.5685], ["N", 0.5025, 0.3386, 0.5712], ["N", 0.6666, 0.6653, 0.568], ["N", 0.8349, 0.9999, 0.5684], ["N", 0.666, 0.1686, 0.5673], ["N", 0.8354, 0.5012, 0.5687], ["N", 0.9953, 0.8318, 0.5696], ["N", 0.0006, 0.3337, 0.5668], ["Ga", 0.1667, 0.6673, 0.5279], ["Ga", 0.3329, 0.0002, 0.5283], ["Ga", 0.1669, 0.1664, 0.5276], ["Ga", 0.3325, 0.5002, 0.5271], ["Ga", 0.5011, 0.8325, 0.528], ["Ga", 0.5, 0.3341, 0.5288], ["Ga", 0.6669, 0.6667, 0.5279], ["Ga", 0.8336, 0.9991, 0.5278], ["Ga", 0.6661, 0.167, 0.5272], ["Ga", 0.8337, 0.5007, 0.5279], ["Ga", 0.9992, 0.833, 0.5286], ["Ga", 0.0009, 0.3339, 0.527], ["N", 0.0, 0.5, 0.5145], ["N", 0.1667, 0.8333, 0.5145], ["N", 0.0, 0.0, 0.5145], ["N", 0.1667, 0.3333, 0.5145], ["N", 0.3333, 0.6667, 0.5145], ["N", 0.3333, 0.1667, 0.5145], ["N", 0.5, 0.5, 0.5145], ["N", 0.6667, 0.8333, 0.5145], ["N", 0.5, 0.0, 0.5145], ["N", 0.6667, 0.3333, 0.5145], ["N", 0.8333, 0.6667, 0.5145], ["N", 0.8333, 0.1667, 0.5145], ["Ga", 0.0, 0.5, 0.474], ["Ga", 0.1667, 0.8333, 0.474], ["Ga", 0.0, 0.0, 0.474], ["Ga", 0.1667, 0.3333, 0.474], ["Ga", 0.3333, 0.6667, 0.474], ["Ga", 0.3333, 0.1667, 0.474], ["Ga", 0.5, 0.5, 0.474], ["Ga", 0.6667, 0.8333, 0.474], ["Ga", 0.5, 0.0, 0.474], ["Ga", 0.6667, 0.3333, 0.474], ["Ga", 0.8333, 0.6667, 0.474], ["Ga", 0.8333, 0.1667, 0.474], ["N", 0.1667, 0.6667, 0.4607], ["N", 0.3333, 1.0, 0.4607], ["N", 0.1667, 0.1667, 0.4607], ["N", 0.3333, 0.5, 0.4607], ["N", 0.5, 0.8333, 0.4607], ["N", 0.5, 0.3333, 0.4607], ["N", 0.6667, 0.6667, 0.4607], ["N", 0.8333, 1.0, 0.4607], ["N", 0.6667, 0.1667, 0.4607], ["N", 0.8333, 0.5, 0.4607], ["N", 0.0, 0.8333, 0.4607], ["N", 1.0, 0.3333, 0.4607], ["Ga", 0.1667, 0.6667, 0.4201], ["Ga", 0.3333, 1.0, 0.4201], ["Ga", 0.1667, 0.1667, 0.4201], ["Ga", 0.3333, 0.5, 0.4201], ["Ga", 0.5, 0.8333, 0.4201], ["Ga", 0.5, 0.3333, 0.4201], ["Ga", 0.6667, 0.6667, 0.4201], ["Ga", 0.8333, 1.0, 0.4201], ["Ga", 0.6667, 0.1667, 0.4201], ["Ga", 0.8333, 0.5, 0.4201], ["Ga", 0.0, 0.8333, 0.4201], ["Ga", 1.0, 0.3333, 0.4201], ["N", 0.0, 0.5, 0.4069], ["N", 0.1667, 0.8333, 0.4069], ["N", 0.0, 0.0, 0.4069], ["N", 0.1667, 0.3333, 0.4069], ["N", 0.3333, 0.6667, 0.4069], ["N", 0.3333, 0.1667, 0.4069], ["N", 0.5, 0.5, 0.4069], ["N", 0.6667, 0.8333, 0.4069], ["N", 0.5, 0.0, 0.4069], ["N", 0.6667, 0.3333, 0.4069], ["N", 0.8333, 0.6667, 0.4069], ["N", 0.8333, 0.1667, 0.4069], ["Ga", 0.0, 0.5, 0.3663], ["Ga", 0.1667, 0.8333, 0.3663], ["Ga", 0.0, 0.0, 0.3663], ["Ga", 0.1667, 0.3333, 0.3663], ["Ga", 0.3333, 0.6667, 0.3663], ["Ga", 0.3333, 0.1667, 0.3663], ["Ga", 0.5, 0.5, 0.3663], ["Ga", 0.6667, 0.8333, 0.3663], ["Ga", 0.5, 0.0, 0.3663], ["Ga", 0.6667, 0.3333, 0.3663], ["Ga", 0.8333, 0.6667, 0.3663], ["Ga", 0.8333, 0.1667, 0.3663], ["N", 0.1667, 0.6667, 0.353], ["N", 0.3333, 1.0, 0.353], ["N", 0.1667, 0.1667, 0.353], ["N", 0.3333, 0.5, 0.353], ["N", 0.5, 0.8333, 0.353], ["N", 0.5, 0.3333, 0.353], ["N", 0.6667, 0.6667, 0.353], ["N", 0.8333, 1.0, 0.353], ["N", 0.6667, 0.1667, 0.353], ["N", 0.8333, 0.5, 0.353], ["N", 0.0, 0.8333, 0.353], ["N", 1.0, 0.3333, 0.353], ["H", 0.3333, 1.0, 0.3319], ["H", 0.1667, 0.1667, 0.3319], ["H", 0.3333, 0.5, 0.3319], ["H", 0.5, 0.8333, 0.3319], ["H", 0.6667, 0.6667, 0.3319], ["H", 0.6667, 0.1667, 0.3319], ["H", 0.8333, 0.5, 0.3319], ["H", 0.0, 0.8333, 0.3319], ["H", 1.0, 0.3333, 0.3319], ["Ga", 0.0016, 0.4998, 0.0019], ["Ga", 0.1629, 0.8302, 0.0026], ["Ga", 0.9998, 0.9969, 0.0008], ["Ga", 0.1683, 0.334, 0.0004], ["Ga", 0.3351, 0.6667, 0.9997], ["Ga", 0.3344, 0.1744, 0.0007], ["Ga", 0.498, 0.4983, 0.9989], ["Ga", 0.667, 0.8331, 0.0021], ["Ga", 0.4977, 0.9993, 0.0001], ["Ga", 0.6687, 0.3304, 0.9975], ["Ga", 0.828, 0.6637, 0.0012], ["Ga", 0.8379, 0.1679, 0.0022], ["N", 0.168, 0.666, 0.0139], ["N", 0.3303, 0.0029, 0.013], ["N", 0.1627, 0.1654, 0.0137], ["N", 0.3341, 0.4991, 0.0131], ["N", 0.5004, 0.8342, 0.0136], ["N", 0.5071, 0.3368, 0.0128], ["N", 0.6632, 0.6641, 0.0143], ["N", 0.8351, 0.9998, 0.0137], ["N", 0.6677, 0.1655, 0.0128], ["N", 0.8326, 0.4986, 0.0127], ["N", 0.9947, 0.829, 0.0142], ["N", 0.0025, 0.3345, 0.0149], ["Ga", 0.1672, 0.6662, 0.0542], ["Ga", 0.3334, 0.0011, 0.0538], ["Ga", 0.1661, 0.1667, 0.054], ["Ga", 0.3339, 0.5, 0.0536], ["Ga", 0.4999, 0.8334, 0.0539], ["Ga", 0.502, 0.3347, 0.0534], ["Ga", 0.6658, 0.6657, 0.0542], ["Ga", 0.8339, 0.0, 0.0542], ["Ga", 0.6666, 0.167, 0.0535], ["Ga", 0.8326, 0.4992, 0.0535], ["Ga", 0.9988, 0.8326, 0.0544], ["Ga", 0.0009, 0.3336, 0.0546], ["N", 0.0, 0.5, 0.0671], ["N", 0.1667, 0.8333, 0.0671], ["N", 0.0, 0.0, 0.0671], ["N", 0.1667, 0.3333, 0.0671], ["N", 0.3333, 0.6667, 0.0671], ["N", 0.3333, 0.1667, 0.0671], ["N", 0.5, 0.5, 0.0671], ["N", 0.6667, 0.8333, 0.0671], ["N", 0.5, 0.0, 0.0671], ["N", 0.6667, 0.3333, 0.0671], ["N", 0.8333, 0.6667, 0.0671], ["N", 0.8333, 0.1667, 0.0671], ["Ga", 0.0, 0.5, 0.1077], ["Ga", 0.1667, 0.8333, 0.1077], ["Ga", 0.0, 0.0, 0.1077], ["Ga", 0.1667, 0.3333, 0.1077], ["Ga", 0.3333, 0.6667, 0.1077], ["Ga", 0.3333, 0.1667, 0.1077], ["Ga", 0.5, 0.5, 0.1077], ["Ga", 0.6667, 0.8333, 0.1077], ["Ga", 0.5, 0.0, 0.1077], ["Ga", 0.6667, 0.3333, 0.1077], ["Ga", 0.8333, 0.6667, 0.1077], ["Ga", 0.8333, 0.1667, 0.1077], ["N", 0.1667, 0.6667, 0.121], ["N", 0.3333, 1.0, 0.121], ["N", 0.1667, 0.1667, 0.121], ["N", 0.3333, 0.5, 0.121], ["N", 0.5, 0.8333, 0.121], ["N", 0.5, 0.3333, 0.121], ["N", 0.6667, 0.6667, 0.121], ["N", 0.8333, 1.0, 0.121], ["N", 0.6667, 0.1667, 0.121], ["N", 0.8333, 0.5, 0.121], ["N", 0.0, 0.8333, 0.121], ["N", 1.0, 0.3333, 0.121], ["Ga", 0.1667, 0.6667, 0.1615], ["Ga", 0.3333, 1.0, 0.1615], ["Ga", 0.1667, 0.1667, 0.1615], ["Ga", 0.3333, 0.5, 0.1615], ["Ga", 0.5, 0.8333, 0.1615], ["Ga", 0.5, 0.3333, 0.1615], ["Ga", 0.6667, 0.6667, 0.1615], ["Ga", 0.8333, 1.0, 0.1615], ["Ga", 0.6667, 0.1667, 0.1615], ["Ga", 0.8333, 0.5, 0.1615], ["Ga", 0.0, 0.8333, 0.1615], ["Ga", 1.0, 0.3333, 0.1615], ["N", 0.0, 0.5, 0.1748], ["N", 0.1667, 0.8333, 0.1748], ["N", 0.0, 0.0, 0.1748], ["N", 0.1667, 0.3333, 0.1748], ["N", 0.3333, 0.6667, 0.1748], ["N", 0.3333, 0.1667, 0.1748], ["N", 0.5, 0.5, 0.1748], ["N", 0.6667, 0.8333, 0.1748], ["N", 0.5, 0.0, 0.1748], ["N", 0.6667, 0.3333, 0.1748], ["N", 0.8333, 0.6667, 0.1748], ["N", 0.8333, 0.1667, 0.1748], ["Ga", 0.0, 0.5, 0.2154], ["Ga", 0.1667, 0.8333, 0.2154], ["Ga", 0.0, 0.0, 0.2154], ["Ga", 0.1667, 0.3333, 0.2154], ["Ga", 0.3333, 0.6667, 0.2154], ["Ga", 0.3333, 0.1667, 0.2154], ["Ga", 0.5, 0.5, 0.2154], ["Ga", 0.6667, 0.8333, 0.2154], ["Ga", 0.5, 0.0, 0.2154], ["Ga", 0.6667, 0.3333, 0.2154], ["Ga", 0.8333, 0.6667, 0.2154], ["Ga", 0.8333, 0.1667, 0.2154], ["N", 0.1667, 0.6667, 0.2286], ["N", 0.3333, 1.0, 0.2286], ["N", 0.1667, 0.1667, 0.2286], ["N", 0.3333, 0.5, 0.2286], ["N", 0.5, 0.8333, 0.2286], ["N", 0.5, 0.3333, 0.2286], ["N", 0.6667, 0.6667, 0.2286], ["N", 0.8333, 1.0, 0.2286], ["N", 0.6667, 0.1667, 0.2286], ["N", 0.8333, 0.5, 0.2286], ["N", 0.0, 0.8333, 0.2286], ["N", 1.0, 0.3333, 0.2286], ["H", 0.3333, 1.0, 0.2498], ["H", 0.1667, 0.1667, 0.2498], ["H", 0.3333, 0.5, 0.2498], ["H", 0.5, 0.8333, 0.2498], ["H", 0.6667, 0.6667, 0.2498], ["H", 0.6667, 0.1667, 0.2498], ["H", 0.8333, 0.5, 0.2498], ["H", 0.0, 0.8333, 0.2498], ["H", 1.0, 0.3333, 0.2498], ["O", 0.9025, 0.6752, 0.8072], ["O", 0.2374, 0.7817, 0.911], ["Si", 0.9996, 0.3363, 0.9518], ["O", 0.7328, 0.5338, 0.7671], ["Zn", 0.8072, 0.0906, 0.8891], ["Si", 0.8849, 0.6691, 0.7734], ["O", 0.6646, 0.4457, 0.8906], ["O", 0.8827, 0.8119, 0.6635], ["O", 0.0128, 0.4432, 0.8692], ["O", 0.4908, 0.9452, 0.8593], ["Si", 0.7601, 0.7349, 0.6413], ["Si", 0.0784, 0.7432, 0.9026], ["Si", 0.6064, 0.1596, 0.7104], ["O", 0.5231, 0.9894, 0.6174], ["O", 0.785, 0.6359, 0.9622], ["Si", 0.89, 0.2208, 0.6872], ["O", 0.6271, 0.527, 0.8148], ["Zn", 0.3342, 0.8381, 0.9462], ["Zn", 0.0236, 0.0019, 0.6836], ["Si", 0.7784, 0.5819, 0.8295], ["O", 0.3283, 0.0968, 0.8274], ["Zn", 0.3176, 0.5319, 0.9398], ["O", 0.5902, 0.1883, 0.8299], ["Si", 0.3443, 0.6957, 0.7536], ["Si", 0.5903, 0.1115, 0.8583], ["Si", 0.0869, 0.1327, 0.893], ["O", 0.5566, 0.5117, 0.7155], ["Zn", 0.715, 0.6423, 0.8879], ["O", 0.9778, 0.2789, 0.758], ["O", 0.4507, 0.0264, 0.7884], ["O", 0.608, 0.3049, 0.7195], ["O", 0.8807, 0.0791, 0.6747], ["Zn", 0.6426, 0.1448, 0.9426], ["Si", 0.1035, 0.9189, 0.947], ["O", 0.0339, 0.8484, 0.9175], ["O", 0.5249, 0.1073, 0.682], ["O", 0.5378, 0.1735, 0.884], ["O", 0.9933, 0.4637, 0.6189], ["Si", 0.5831, 0.4552, 0.7838], ["O", 0.4694, 0.4764, 0.7673], ["O", 0.9869, 0.9619, 0.8257], ["O", 0.7067, 0.8281, 0.9646], ["O", 0.1694, 0.9202, 0.7529], ["Zn", 0.8333, 0.4994, 0.9444], ["O", 0.9058, 0.8171, 0.7623], ["O", 0.083, 0.2597, 0.877], ["Zn", 0.8876, 0.3377, 0.8364], ["Zn", 0.9218, 0.6644, 0.6825], ["Si", 0.4681, 0.6264, 0.6462], ["O", 0.3091, 0.714, 0.6173], ["O", 0.1894, 0.2257, 0.8253], ["O", 0.0106, 0.6443, 0.7611], ["O", 0.5171, 0.792, 0.6501], ["O", 0.0104, 0.9757, 0.9622], ["Zn", 0.372, 0.1266, 0.6699], ["Si", 0.1737, 0.8444, 0.6515], ["O", 0.2415, 0.588, 0.7762], ["Si", 0.3076, 0.2032, 0.9369], ["O", 0.7139, 0.3362, 0.6207], ["Zn", 0.6502, 0.4366, 0.6451], ["O", 0.7774, 0.6237, 0.6208], ["O", 0.1741, 0.1997, 0.6646], ["O", 0.8069, 0.6943, 0.8544], ["O", 0.7588, 0.1719, 0.8609], ["Si", 0.5992, 0.4133, 0.698], ["O", 0.1065, 0.7772, 0.8693], ["O", 0.8855, 0.3508, 0.7974], ["O", 0.7466, 0.4995, 0.6812], ["O", 0.4838, 0.0007, 0.9626], ["O", 0.8705, 0.3161, 0.663], ["Zn", 0.1632, 0.5739, 0.6449], ["O", 0.9465, 0.5909, 0.9108], ["O", 0.0892, 0.0846, 0.7769], ["O", 0.5126, 0.2888, 0.7892], ["O", 0.5346, 0.054, 0.7364], ["O", 0.2638, 0.0398, 0.9398], ["O", 0.9772, 0.4638, 0.9635], ["O", 0.4812, 0.8331, 0.7665], ["O", 0.6844, 0.3212, 0.959], ["O", 0.5112, 0.5542, 0.9613], ["Si", 0.0495, 0.1021, 0.8087], ["O", 0.035, 0.0383, 0.7251], ["O", 0.1326, 0.8097, 0.9646], ["Si", 0.2755, 0.1833, 0.8464], ["O", 0.1782, 0.3301, 0.6178], ["O", 0.7108, 0.0856, 0.7766], ["O", 0.49, 0.337, 0.6717], ["O", 0.4113, 0.3067, 0.863], ["O", 0.7477, 0.8465, 0.6198], ["O", 0.6711, 0.7051, 0.9183], ["O", 0.333, 0.8762, 0.6569], ["Si", 0.4277, 0.4896, 0.7352], ["Zn", 0.0101, 0.8437, 0.8472], ["Zn", 0.0866, 0.2358, 0.7334], ["O", 0.8829, 0.1822, 0.9641], ["O", 0.9804, 0.3298, 0.9185], ["Zn", 0.854, 0.4704, 0.8798], ["O", 0.0264, 0.7578, 0.7132], ["O", 0.7662, 0.186, 0.7091], ["O", 0.0292, 0.0568, 0.6198], ["Zn", 0.05, 0.4792, 0.7731], ["O", 0.1754, 0.1991, 0.9213], ["O", 0.2425, 0.5056, 0.9036], ["Si", 0.5137, 0.3063, 0.8878], ["O", 0.3125, 0.1817, 0.6207], ["O", 0.3156, 0.5373, 0.6613], ["O", 0.1774, 0.9682, 0.6703], ["O", 0.933, 0.1509, 0.8073], ["Zn", 0.2315, 0.3713, 0.6848], ["O", 0.2543, 0.7463, 0.7343], ["O", 0.8355, 0.1816, 0.6168], ["Si", 0.8693, 0.2078, 0.7832], ["Si", 0.4677, 0.1511, 0.8075], ["Si", 0.0923, 0.3983, 0.8917], ["Si", 0.1231, 0.7694, 0.7379], ["Zn", 0.3181, 0.8539, 0.8744], ["O", 0.6105, 0.6293, 0.6574], ["O", 0.1709, 0.0825, 0.8719], ["O", 0.6974, 0.0406, 0.9213], ["Zn", 0.8217, 0.9892, 0.9394], ["O", 0.8045, 0.4624, 0.8418], ["O", 0.4419, 0.2893, 0.9177], ["O", 0.1537, 0.371, 0.9626], ["O", 0.3349, 0.2629, 0.9678], ["O", 0.9272, 0.0199, 0.9013], ["Si", 0.8518, 0.3244, 0.6305], ["O", 0.2869, 0.3541, 0.7238], ["O", 0.4096, 0.6255, 0.7331], ["Zn", 0.8519, 0.0335, 0.637], ["O", 0.1463, 0.86, 0.6192], ["O", 0.3358, 0.6808, 0.9622], ["O", 0.0433, 0.3176, 0.7003], ["Si", 0.5472, 1.0, 0.7664], ["Si", 0.428, 0.8528, 0.6353], ["Si", 0.0485, 0.964, 0.753], ["O", 0.4683, 0.5846, 0.6139], ["Si", 0.1775, 0.1944, 0.6312], ["Si", 0.6656, 0.6755, 0.9504], ["O", 0.0781, 0.6796, 0.6601]]}, "structure_after_r2scan": {"lattice_angstrom": [[9.567, 5.524, 0.0], [-9.567, 5.524, 0.0], [0.0, 0.0, 48.238]], "sites_fractional": [["Ga", 0.0039, 0.499, 0.5804], ["Ga", 0.1662, 0.8334, 0.583], ["Ga", 0.0051, 0.0028, 0.582], ["Ga", 0.1668, 0.3319, 0.5803], ["Ga", 0.3352, 0.6666, 0.5812], ["Ga", 0.3332, 0.1658, 0.5829], ["Ga", 0.4949, 0.5066, 0.5818], ["Ga", 0.6735, 0.8297, 0.5825], ["Ga", 0.5032, 0.9979, 0.5805], ["Ga", 0.6716, 0.3328, 0.5818], ["Ga", 0.8297, 0.6613, 0.5827], ["Ga", 0.8341, 0.1657, 0.5783], ["N", 0.1663, 0.6679, 0.5682], ["N", 0.3353, 0.0002, 0.569], ["N", 0.1698, 0.1658, 0.5671], ["N", 0.3285, 0.4995, 0.5668], ["N", 0.5065, 0.8304, 0.5685], ["N", 0.5036, 0.3377, 0.5712], ["N", 0.6674, 0.6642, 0.5679], ["N", 0.8356, 0.9988, 0.5684], ["N", 0.6663, 0.1669, 0.5674], ["N", 0.836, 0.4999, 0.5686], ["N", 0.9961, 0.8309, 0.5696], ["N", 0.0012, 0.3325, 0.5668], ["Ga", 0.1666, 0.6673, 0.528], ["Ga", 0.3331, 0.0001, 0.5284], ["Ga", 0.167, 0.1664, 0.5276], ["Ga", 0.3325, 0.5001, 0.5273], ["Ga", 0.5013, 0.8325, 0.5281], ["Ga", 0.5002, 0.3341, 0.5289], ["Ga", 0.667, 0.6667, 0.5279], ["Ga", 0.8337, 0.999, 0.5279], ["Ga", 0.6661, 0.1668, 0.5273], ["Ga", 0.8339, 0.5006, 0.528], ["Ga", 0.9992, 0.8329, 0.5287], ["Ga", 0.0011, 0.3338, 0.5271], ["N", 0.0, 0.5, 0.5145], ["N", 0.1667, 0.8333, 0.5145], ["N", 0.0, 0.0, 0.5145], ["N", 0.1667, 0.3333, 0.5145], ["N", 0.3333, 0.6667, 0.5145], ["N", 0.3333, 0.1667, 0.5145], ["N", 0.5, 0.5, 0.5145], ["N", 0.6667, 0.8333, 0.5145], ["N", 0.5, 0.0, 0.5145], ["N", 0.6667, 0.3333, 0.5145], ["N", 0.8333, 0.6667, 0.5145], ["N", 0.8333, 0.1667, 0.5145], ["Ga", 0.0, 0.5, 0.474], ["Ga", 0.1667, 0.8333, 0.474], ["Ga", 0.0, 0.0, 0.474], ["Ga", 0.1667, 0.3333, 0.474], ["Ga", 0.3333, 0.6667, 0.474], ["Ga", 0.3333, 0.1667, 0.474], ["Ga", 0.5, 0.5, 0.474], ["Ga", 0.6667, 0.8333, 0.474], ["Ga", 0.5, 0.0, 0.474], ["Ga", 0.6667, 0.3333, 0.474], ["Ga", 0.8333, 0.6667, 0.474], ["Ga", 0.8333, 0.1667, 0.474], ["N", 0.1667, 0.6667, 0.4607], ["N", 0.3333, 1.0, 0.4607], ["N", 0.1667, 0.1667, 0.4607], ["N", 0.3333, 0.5, 0.4607], ["N", 0.5, 0.8333, 0.4607], ["N", 0.5, 0.3333, 0.4607], ["N", 0.6667, 0.6667, 0.4607], ["N", 0.8333, 1.0, 0.4607], ["N", 0.6667, 0.1667, 0.4607], ["N", 0.8333, 0.5, 0.4607], ["N", 0.0, 0.8333, 0.4607], ["N", 1.0, 0.3333, 0.4607], ["Ga", 0.1667, 0.6667, 0.4201], ["Ga", 0.3333, 1.0, 0.4201], ["Ga", 0.1667, 0.1667, 0.4201], ["Ga", 0.3333, 0.5, 0.4201], ["Ga", 0.5, 0.8333, 0.4201], ["Ga", 0.5, 0.3333, 0.4201], ["Ga", 0.6667, 0.6667, 0.4201], ["Ga", 0.8333, 1.0, 0.4201], ["Ga", 0.6667, 0.1667, 0.4201], ["Ga", 0.8333, 0.5, 0.4201], ["Ga", 0.0, 0.8333, 0.4201], ["Ga", 1.0, 0.3333, 0.4201], ["N", 0.0, 0.5, 0.4069], ["N", 0.1667, 0.8333, 0.4069], ["N", 0.0, 0.0, 0.4069], ["N", 0.1667, 0.3333, 0.4069], ["N", 0.3333, 0.6667, 0.4069], ["N", 0.3333, 0.1667, 0.4069], ["N", 0.5, 0.5, 0.4069], ["N", 0.6667, 0.8333, 0.4069], ["N", 0.5, 0.0, 0.4069], ["N", 0.6667, 0.3333, 0.4069], ["N", 0.8333, 0.6667, 0.4069], ["N", 0.8333, 0.1667, 0.4069], ["Ga", 0.0, 0.5, 0.3663], ["Ga", 0.1667, 0.8333, 0.3663], ["Ga", 0.0, 0.0, 0.3663], ["Ga", 0.1667, 0.3333, 0.3663], ["Ga", 0.3333, 0.6667, 0.3663], ["Ga", 0.3333, 0.1667, 0.3663], ["Ga", 0.5, 0.5, 0.3663], ["Ga", 0.6667, 0.8333, 0.3663], ["Ga", 0.5, 0.0, 0.3663], ["Ga", 0.6667, 0.3333, 0.3663], ["Ga", 0.8333, 0.6667, 0.3663], ["Ga", 0.8333, 0.1667, 0.3663], ["N", 0.1667, 0.6667, 0.353], ["N", 0.3333, 1.0, 0.353], ["N", 0.1667, 0.1667, 0.353], ["N", 0.3333, 0.5, 0.353], ["N", 0.5, 0.8333, 0.353], ["N", 0.5, 0.3333, 0.353], ["N", 0.6667, 0.6667, 0.353], ["N", 0.8333, 1.0, 0.353], ["N", 0.6667, 0.1667, 0.353], ["N", 0.8333, 0.5, 0.353], ["N", 0.0, 0.8333, 0.353], ["N", 1.0, 0.3333, 0.353], ["H", 0.3333, 1.0, 0.3319], ["H", 0.1667, 0.1667, 0.3319], ["H", 0.3333, 0.5, 0.3319], ["H", 0.5, 0.8333, 0.3319], ["H", 0.6667, 0.6667, 0.3319], ["H", 0.6667, 0.1667, 0.3319], ["H", 0.8333, 0.5, 0.3319], ["H", 0.0, 0.8333, 0.3319], ["H", 1.0, 0.3333, 0.3319], ["Ga", 0.0012, 0.5006, 0.0015], ["Ga", 0.1615, 0.8306, 0.0022], ["Ga", 0.9992, 0.9977, 0.0005], ["Ga", 0.168, 0.3354, 0.0002], ["Ga", 0.3346, 0.6681, 0.9994], ["Ga", 0.3347, 0.1755, 0.0003], ["Ga", 0.4971, 0.4993, 0.9987], ["Ga", 0.6668, 0.8339, 0.0019], ["Ga", 0.4971, 0.0001, 0.9997], ["Ga", 0.6685, 0.331, 0.9972], ["Ga", 0.827, 0.6642, 0.0008], ["Ga", 0.838, 0.1691, 0.0021], ["N", 0.1673, 0.667, 0.0138], ["N", 0.3295, 0.0035, 0.0127], ["N", 0.1629, 0.1666, 0.0134], ["N", 0.3338, 0.5004, 0.013], ["N", 0.5003, 0.8352, 0.0134], ["N", 0.507, 0.3379, 0.0127], ["N", 0.6627, 0.6647, 0.0142], ["N", 0.835, 0.0007, 0.0137], ["N", 0.6676, 0.1661, 0.0127], ["N", 0.8324, 0.4996, 0.0126], ["N", 0.9936, 0.8299, 0.0141], ["N", 0.0026, 0.3358, 0.0148], ["Ga", 0.167, 0.6663, 0.0541], ["Ga", 0.3332, 0.0012, 0.0536], ["Ga", 0.166, 0.1669, 0.0538], ["Ga", 0.3338, 0.5002, 0.0535], ["Ga", 0.4998, 0.8336, 0.0538], ["Ga", 0.5021, 0.3349, 0.0532], ["Ga", 0.6657, 0.6657, 0.0541], ["Ga", 0.8339, 0.0001, 0.0541], ["Ga", 0.6665, 0.167, 0.0534], ["Ga", 0.8325, 0.4994, 0.0534], ["Ga", 0.9985, 0.8327, 0.0543], ["Ga", 0.0009, 0.3339, 0.0545], ["N", 0.0, 0.5, 0.0671], ["N", 0.1667, 0.8333, 0.0671], ["N", 0.0, 0.0, 0.0671], ["N", 0.1667, 0.3333, 0.0671], ["N", 0.3333, 0.6667, 0.0671], ["N", 0.3333, 0.1667, 0.0671], ["N", 0.5, 0.5, 0.0671], ["N", 0.6667, 0.8333, 0.0671], ["N", 0.5, 0.0, 0.0671], ["N", 0.6667, 0.3333, 0.0671], ["N", 0.8333, 0.6667, 0.0671], ["N", 0.8333, 0.1667, 0.0671], ["Ga", 0.0, 0.5, 0.1077], ["Ga", 0.1667, 0.8333, 0.1077], ["Ga", 0.0, 0.0, 0.1077], ["Ga", 0.1667, 0.3333, 0.1077], ["Ga", 0.3333, 0.6667, 0.1077], ["Ga", 0.3333, 0.1667, 0.1077], ["Ga", 0.5, 0.5, 0.1077], ["Ga", 0.6667, 0.8333, 0.1077], ["Ga", 0.5, 0.0, 0.1077], ["Ga", 0.6667, 0.3333, 0.1077], ["Ga", 0.8333, 0.6667, 0.1077], ["Ga", 0.8333, 0.1667, 0.1077], ["N", 0.1667, 0.6667, 0.121], ["N", 0.3333, 1.0, 0.121], ["N", 0.1667, 0.1667, 0.121], ["N", 0.3333, 0.5, 0.121], ["N", 0.5, 0.8333, 0.121], ["N", 0.5, 0.3333, 0.121], ["N", 0.6667, 0.6667, 0.121], ["N", 0.8333, 1.0, 0.121], ["N", 0.6667, 0.1667, 0.121], ["N", 0.8333, 0.5, 0.121], ["N", 0.0, 0.8333, 0.121], ["N", 1.0, 0.3333, 0.121], ["Ga", 0.1667, 0.6667, 0.1615], ["Ga", 0.3333, 1.0, 0.1615], ["Ga", 0.1667, 0.1667, 0.1615], ["Ga", 0.3333, 0.5, 0.1615], ["Ga", 0.5, 0.8333, 0.1615], ["Ga", 0.5, 0.3333, 0.1615], ["Ga", 0.6667, 0.6667, 0.1615], ["Ga", 0.8333, 1.0, 0.1615], ["Ga", 0.6667, 0.1667, 0.1615], ["Ga", 0.8333, 0.5, 0.1615], ["Ga", 0.0, 0.8333, 0.1615], ["Ga", 1.0, 0.3333, 0.1615], ["N", 0.0, 0.5, 0.1748], ["N", 0.1667, 0.8333, 0.1748], ["N", 0.0, 0.0, 0.1748], ["N", 0.1667, 0.3333, 0.1748], ["N", 0.3333, 0.6667, 0.1748], ["N", 0.3333, 0.1667, 0.1748], ["N", 0.5, 0.5, 0.1748], ["N", 0.6667, 0.8333, 0.1748], ["N", 0.5, 0.0, 0.1748], ["N", 0.6667, 0.3333, 0.1748], ["N", 0.8333, 0.6667, 0.1748], ["N", 0.8333, 0.1667, 0.1748], ["Ga", 0.0, 0.5, 0.2154], ["Ga", 0.1667, 0.8333, 0.2154], ["Ga", 0.0, 0.0, 0.2154], ["Ga", 0.1667, 0.3333, 0.2154], ["Ga", 0.3333, 0.6667, 0.2154], ["Ga", 0.3333, 0.1667, 0.2154], ["Ga", 0.5, 0.5, 0.2154], ["Ga", 0.6667, 0.8333, 0.2154], ["Ga", 0.5, 0.0, 0.2154], ["Ga", 0.6667, 0.3333, 0.2154], ["Ga", 0.8333, 0.6667, 0.2154], ["Ga", 0.8333, 0.1667, 0.2154], ["N", 0.1667, 0.6667, 0.2286], ["N", 0.3333, 1.0, 0.2286], ["N", 0.1667, 0.1667, 0.2286], ["N", 0.3333, 0.5, 0.2286], ["N", 0.5, 0.8333, 0.2286], ["N", 0.5, 0.3333, 0.2286], ["N", 0.6667, 0.6667, 0.2286], ["N", 0.8333, 1.0, 0.2286], ["N", 0.6667, 0.1667, 0.2286], ["N", 0.8333, 0.5, 0.2286], ["N", 0.0, 0.8333, 0.2286], ["N", 1.0, 0.3333, 0.2286], ["H", 0.3333, 1.0, 0.2498], ["H", 0.1667, 0.1667, 0.2498], ["H", 0.3333, 0.5, 0.2498], ["H", 0.5, 0.8333, 0.2498], ["H", 0.6667, 0.6667, 0.2498], ["H", 0.6667, 0.1667, 0.2498], ["H", 0.8333, 0.5, 0.2498], ["H", 0.0, 0.8333, 0.2498], ["H", 1.0, 0.3333, 0.2498], ["O", 0.9025, 0.6711, 0.808], ["O", 0.2374, 0.7867, 0.9106], ["Si", 0.0006, 0.3376, 0.9515], ["O", 0.7372, 0.531, 0.7672], ["Zn", 0.8056, 0.0854, 0.8891], ["Si", 0.8888, 0.6662, 0.774], ["O", 0.6658, 0.4461, 0.8914], ["O", 0.8853, 0.8084, 0.6633], ["O", 0.0089, 0.4408, 0.869], ["O", 0.4871, 0.9398, 0.859], ["Si", 0.7614, 0.7322, 0.6413], ["Si", 0.077, 0.7428, 0.9024], ["Si", 0.6083, 0.1563, 0.7097], ["O", 0.5215, 0.9846, 0.6175], ["O", 0.7814, 0.6353, 0.9619], ["Si", 0.8925, 0.2188, 0.6873], ["O", 0.6256, 0.5244, 0.8142], ["Zn", 0.3344, 0.8417, 0.9454], ["Zn", 0.0246, 0.9989, 0.6834], ["Si", 0.7741, 0.5763, 0.8296], ["O", 0.3329, 0.0962, 0.8266], ["Zn", 0.3168, 0.5349, 0.9396], ["O", 0.5937, 0.1796, 0.8283], ["Si", 0.3513, 0.6953, 0.7541], ["Si", 0.5917, 0.1047, 0.8572], ["Si", 0.0927, 0.1376, 0.8923], ["O", 0.5578, 0.5088, 0.715], ["Zn", 0.7088, 0.6405, 0.8875], ["O", 0.9858, 0.282, 0.7582], ["O", 0.4514, 0.0234, 0.7867], ["O", 0.605, 0.2987, 0.7191], ["O", 0.8803, 0.0756, 0.6748], ["Zn", 0.6474, 0.1442, 0.9426], ["Si", 0.0974, 0.916, 0.9465], ["O", 0.0286, 0.8455, 0.9171], ["O", 0.5302, 0.1058, 0.6809], ["O", 0.5484, 0.176, 0.8825], ["O", 0.9948, 0.4609, 0.6187], ["Si", 0.5859, 0.4523, 0.7833], ["O", 0.4724, 0.4734, 0.7668], ["O", 0.9909, 0.9627, 0.8259], ["O", 0.7046, 0.8286, 0.9644], ["O", 0.1729, 0.9187, 0.7525], ["Zn", 0.8316, 0.4997, 0.944], ["O", 0.9099, 0.814, 0.7628], ["O", 0.0903, 0.2656, 0.8765], ["Zn", 0.8835, 0.3324, 0.8367], ["Zn", 0.9221, 0.6588, 0.683], ["Si", 0.4701, 0.6227, 0.6464], ["O", 0.3104, 0.7096, 0.6174], ["O", 0.1946, 0.2257, 0.8245], ["O", 0.0171, 0.6442, 0.7624], ["O", 0.5182, 0.7881, 0.6503], ["O", 0.0056, 0.9757, 0.9617], ["Zn", 0.3735, 0.1225, 0.6698], ["Si", 0.1743, 0.84, 0.6517], ["O", 0.251, 0.5912, 0.7775], ["Si", 0.3084, 0.2001, 0.9363], ["O", 0.716, 0.3337, 0.6206], ["Zn", 0.6521, 0.4344, 0.6449], ["O", 0.7772, 0.6207, 0.6206], ["O", 0.1741, 0.1949, 0.6645], ["O", 0.803, 0.6893, 0.8543], ["O", 0.7591, 0.1593, 0.8595], ["Si", 0.5988, 0.4086, 0.6977], ["O", 0.1032, 0.7731, 0.8689], ["O", 0.8923, 0.3522, 0.7977], ["O", 0.747, 0.4945, 0.6811], ["O", 0.4837, 0.0035, 0.9623], ["O", 0.8748, 0.3144, 0.6628], ["Zn", 0.1642, 0.5696, 0.6453], ["O", 0.9485, 0.5894, 0.911], ["O", 0.0926, 0.0817, 0.7767], ["O", 0.5169, 0.2861, 0.7885], ["O", 0.5359, 0.0473, 0.7351], ["O", 0.2577, 0.0352, 0.9395], ["O", 0.9781, 0.465, 0.9632], ["O", 0.4914, 0.8328, 0.766], ["O", 0.6866, 0.3208, 0.9589], ["O", 0.5081, 0.5556, 0.9611], ["Si", 0.0531, 0.1013, 0.8084], ["O", 0.0351, 0.0335, 0.725], ["O", 0.1246, 0.8072, 0.9646], ["Si", 0.281, 0.1837, 0.8457], ["O", 0.178, 0.3268, 0.6179], ["O", 0.7153, 0.0904, 0.7757], ["O", 0.4902, 0.3335, 0.6713], ["O", 0.4186, 0.3072, 0.8621], ["O", 0.7486, 0.8438, 0.6197], ["O", 0.6673, 0.7046, 0.918], ["O", 0.3329, 0.8702, 0.6575], ["Si", 0.4295, 0.4861, 0.7349], ["Zn", 0.006, 0.8344, 0.8455], ["Zn", 0.0888, 0.2323, 0.7334], ["O", 0.8841, 0.1842, 0.9641], ["O", 0.9818, 0.3288, 0.9183], ["Zn", 0.8542, 0.473, 0.8795], ["O", 0.0296, 0.7483, 0.7136], ["O", 0.7694, 0.1872, 0.7091], ["O", 0.0297, 0.0542, 0.6196], ["Zn", 0.0598, 0.4807, 0.7745], ["O", 0.18, 0.2034, 0.9208], ["O", 0.2417, 0.5111, 0.9035], ["Si", 0.5182, 0.3039, 0.8871], ["O", 0.3126, 0.1788, 0.6205], ["O", 0.3172, 0.5329, 0.6613], ["O", 0.1787, 0.9644, 0.6704], ["O", 0.936, 0.1487, 0.8066], ["Zn", 0.2347, 0.3671, 0.6848], ["O", 0.2596, 0.745, 0.7352], ["O", 0.8368, 0.1788, 0.6167], ["Si", 0.8743, 0.2095, 0.7829], ["Si", 0.4707, 0.1473, 0.8065], ["Si", 0.0926, 0.4002, 0.8914], ["Si", 0.127, 0.7659, 0.7386], ["Zn", 0.3122, 0.848, 0.873], ["O", 0.6133, 0.6276, 0.6578], ["O", 0.1777, 0.087, 0.8716], ["O", 0.7012, 0.0376, 0.9217], ["Zn", 0.8313, 0.9918, 0.9396], ["O", 0.7958, 0.454, 0.8419], ["O", 0.4424, 0.2778, 0.9168], ["O", 0.1547, 0.3722, 0.9624], ["O", 0.3378, 0.2612, 0.9671], ["O", 0.9336, 0.0242, 0.9008], ["Si", 0.8538, 0.3217, 0.6305], ["O", 0.2891, 0.3497, 0.7237], ["O", 0.4101, 0.6211, 0.7331], ["Zn", 0.8521, 0.0305, 0.6371], ["O", 0.1491, 0.8571, 0.6193], ["O", 0.333, 0.6835, 0.9621], ["O", 0.0463, 0.314, 0.7002], ["Si", 0.5522, 0.9992, 0.7654], ["Si", 0.4282, 0.8484, 0.6357], ["Si", 0.051, 0.961, 0.7529], ["O", 0.4711, 0.5799, 0.6143], ["Si", 0.1779, 0.1913, 0.6312], ["Si", 0.6629, 0.6764, 0.9502], ["O", 0.0772, 0.6747, 0.6598]]}, "definitions": "The barrier for holes is the channel's valence edge less the insulator's, and that for electrons is the insulator's conduction edge less the channel's. By our own rule, the glass's valence edge passes over one filled level for every 20 anions, which in oxides usually puts it 0.2 to 0.7 eV under the highest, and with nitrogen can put it further. Its conduction edge passes over up to as many empty levels that are spread over fewer than ten atoms.", "run_times": ["r²SCAN and HSE06 on the channel's crystal (4 atoms): 11 s on 16 vCPUs (Intel Xeon).", "melt, quench and vibrations of the glass with PET-MAD, 6 runs (122 atoms): 2,697 to 2,878 s each on 4 vCPUs (AMD EPYC).", "r²SCAN relaxation of the glass in the DFT code, 6 runs (122 atoms): 126 to 571 s each on 16 vCPUs (AMD EPYC).", "levels of the glass in the DFT code, once with HSE06 and twice with dielectric-dependent PBE0, 6 runs (122 atoms): 327 to 567 s each on 16 vCPUs (AMD EPYC, Intel Xeon).", "melt and quench of the insulator on the channel with PET-MAD, 10 runs (307 atoms): 1,372 to 2,188 s each on 16 vCPUs (AMD EPYC, Intel Xeon).", "r²SCAN relaxation of the stack in the DFT code, 10 runs (397 atoms): 341 to 829 s each on 16 vCPUs (AMD EPYC, Intel Xeon)."]}